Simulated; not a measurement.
{"series": "Wet etching by acetic acid, with 3 further water molecules: SiF₃ bound to N", "what_changes": "the group that leaves", "about": "These values are gathered from the members' own records, and the series may have further members that aren't given here. A pair of members is compared in the methods that have both. The methods disagree on it if two put it in opposite orders, each by more than any stated margin, and it's otherwise too close to tell if one is within that margin. Signs are counted likewise. A percentage is null where the mean size is within the margin. Agreement between methods doesn't show that they're right.", "quantities": [{"quantity": "the free-energy barrier at 25 °C, in kJ/mol, as the largest rise from the separate reactants, their complex or an intermediate", "methods_and_checks": ["Each cluster is a free molecule, whose name gives the bond that breaks after a dash, or as atoms 1 and 2 of its SMILES, and one step's rate isn't a film's etch rate. The functionals' values are def2-TZVPD single points by PySCF 2.15.1, in SMD water unless another continuum is named, on B3LYP-D4's structures, which a learned potential proposed, and with B3LYP-D4's vibrations. Any CCSD(T) is Psi4 1.11's DLPNO, with MP2's correction to the basis limit and ωB97M-V's solvation. The separate reactants are the cluster alone, and the etchant with its waters, each at 1 mol/L but for water, which is pure. Every method's barrier is along the path whose top is the lowest found by ωB97M-V, though it may start from a minimum beside that path, and every method's highest free energy is on that same path, which needn't be the lowest by the other methods. These calculations missed their check against measurements. ωB97M-V's barriers are 13 kJ/mol (17%) off on average for molecules in water, and order 49 of 53 clearly different pairs rightly, but its differences are about as far off as the measured ones are large. Against films' etch rates it's 27 kJ/mol (30%) off for Si, Ge and their compounds, and 44 (54%) too low for metals' oxides. It orders only 24 of 35 clear pairs of films rightly, and wrongly makes nitride faster than silica in dilute HF, and Ge slower than Si in H₂O₂."], "members": [{"member": "SiF₃–NHSiH₃", "note": "Associative. Its record lists a doubt.", "ωB97M-V": 45.4, "PBE0-D3(BJ)": 43.2, "r²SCAN-D4": 41.1, "LC-ωPBE-D3(BJ)": 48.6, "ωB97M-V in C-PCM": 49.8}, {"member": "SiF₃–N(SiH₃)₂", "note": "Associative. Its record lists a doubt.", "ωB97M-V": 47.1, "PBE0-D3(BJ)": 44.0, "r²SCAN-D4": 35.5, "LC-ωPBE-D3(BJ)": 40.4, "ωB97M-V in C-PCM": 55.7}], "agreement": {"margin": 4.0, "all methods": {"on_each_member's_sign": {"agree": 2, "disagree": 0}, "on_each_pair's_order": {"agree": 0, "disagree": 1}}, "PBE0-D3(BJ) against ωB97M-V": {"on_each_member's_sign": {"agree": 2, "disagree": 0}, "on_each_pair's_order": {"agree": 0, "disagree": 0, "too_close_to_tell": 1}, "mean_difference": -2.65, "mean_absolute_difference_as_percent_of_the_mean_size": 5.7, "mean_absolute_difference_in_changes_between_members_as_percent_of_their_mean_size": null}, "r²SCAN-D4 against ωB97M-V": {"on_each_member's_sign": {"agree": 2, "disagree": 0}, "on_each_pair's_order": {"agree": 0, "disagree": 0, "too_close_to_tell": 1}, "mean_difference": -7.95, "mean_absolute_difference_as_percent_of_the_mean_size": 17.2, "mean_absolute_difference_in_changes_between_members_as_percent_of_their_mean_size": null}, "LC-ωPBE-D3(BJ) against ωB97M-V": {"on_each_member's_sign": {"agree": 2, "disagree": 0}, "on_each_pair's_order": {"agree": 0, "disagree": 0, "too_close_to_tell": 1}, "mean_difference": -1.75, "mean_absolute_difference_as_percent_of_the_mean_size": 10.7, "mean_absolute_difference_in_changes_between_members_as_percent_of_their_mean_size": null}, "ωB97M-V in C-PCM against ωB97M-V": {"on_each_member's_sign": {"agree": 2, "disagree": 0}, "on_each_pair's_order": {"agree": 0, "disagree": 0, "too_close_to_tell": 1}, "mean_difference": 6.5, "mean_absolute_difference_as_percent_of_the_mean_size": 14.1, "mean_absolute_difference_in_changes_between_members_as_percent_of_their_mean_size": null}}}, {"quantity": "the path's highest free energy above the separate reactants at 25 °C, in kJ/mol", "methods_and_checks": ["Each cluster is a free molecule, whose name gives the bond that breaks after a dash, or as atoms 1 and 2 of its SMILES, and one step's rate isn't a film's etch rate. The functionals' values are def2-TZVPD single points by PySCF 2.15.1, in SMD water unless another continuum is named, on B3LYP-D4's structures, which a learned potential proposed, and with B3LYP-D4's vibrations. Any CCSD(T) is Psi4 1.11's DLPNO, with MP2's correction to the basis limit and ωB97M-V's solvation. The separate reactants are the cluster alone, and the etchant with its waters, each at 1 mol/L but for water, which is pure. Every method's barrier is along the path whose top is the lowest found by ωB97M-V, though it may start from a minimum beside that path, and every method's highest free energy is on that same path, which needn't be the lowest by the other methods. These calculations missed their check against measurements. ωB97M-V's barriers are 13 kJ/mol (17%) off on average for molecules in water, and order 49 of 53 clearly different pairs rightly, but its differences are about as far off as the measured ones are large. Against films' etch rates it's 27 kJ/mol (30%) off for Si, Ge and their compounds, and 44 (54%) too low for metals' oxides. It orders only 24 of 35 clear pairs of films rightly, and wrongly makes nitride faster than silica in dilute HF, and Ge slower than Si in H₂O₂."], "members": [{"member": "SiF₃–NHSiH₃", "ωB97M-V": 22.1, "PBE0-D3(BJ)": 26.5, "r²SCAN-D4": 17.6, "LC-ωPBE-D3(BJ)": 22.1, "ωB97M-V in C-PCM": 32.8}, {"member": "SiF₃–N(SiH₃)₂", "ωB97M-V": 47.1, "PBE0-D3(BJ)": 44.0, "r²SCAN-D4": 35.5, "LC-ωPBE-D3(BJ)": 40.4, "ωB97M-V in C-PCM": 55.7}], "agreement": {"margin": 4.0, "all methods": {"on_each_member's_sign": {"agree": 2, "disagree": 0}, "on_each_pair's_order": {"agree": 1, "disagree": 0}}, "PBE0-D3(BJ) against ωB97M-V": {"on_each_member's_sign": {"agree": 2, "disagree": 0}, "on_each_pair's_order": {"agree": 1, "disagree": 0}, "mean_difference": 0.65, "mean_absolute_difference_as_percent_of_the_mean_size": 10.8, "mean_absolute_difference_in_changes_between_members_as_percent_of_their_mean_size": 30.0}, "r²SCAN-D4 against ωB97M-V": {"on_each_member's_sign": {"agree": 2, "disagree": 0}, "on_each_pair's_order": {"agree": 1, "disagree": 0}, "mean_difference": -8.05, "mean_absolute_difference_as_percent_of_the_mean_size": 23.3, "mean_absolute_difference_in_changes_between_members_as_percent_of_their_mean_size": 28.4}, "LC-ωPBE-D3(BJ) against ωB97M-V": {"on_each_member's_sign": {"agree": 2, "disagree": 0}, "on_each_pair's_order": {"agree": 1, "disagree": 0}, "mean_difference": -3.35, "mean_absolute_difference_as_percent_of_the_mean_size": 9.7, "mean_absolute_difference_in_changes_between_members_as_percent_of_their_mean_size": 26.8}, "ωB97M-V in C-PCM against ωB97M-V": {"on_each_member's_sign": {"agree": 2, "disagree": 0}, "on_each_pair's_order": {"agree": 1, "disagree": 0}, "mean_difference": 9.65, "mean_absolute_difference_as_percent_of_the_mean_size": 27.9, "mean_absolute_difference_in_changes_between_members_as_percent_of_their_mean_size": 8.4}}}, {"quantity": "the free energy of the whole reaction with the neutral reagent, between separate molecules with no explicit water at 25 °C, in kJ/mol", "methods_and_checks": ["Each cluster is a free molecule, whose name gives the bond that breaks after a dash, or as atoms 1 and 2 of its SMILES, and one step's rate isn't a film's etch rate. The functionals' values are def2-TZVPD single points by PySCF 2.15.1, in SMD water unless another continuum is named, on B3LYP-D4's structures, which a learned potential proposed, and with B3LYP-D4's vibrations. Any CCSD(T) is Psi4 1.11's DLPNO, with MP2's correction to the basis limit and ωB97M-V's solvation. The separate reactants are the cluster alone, and the etchant with its waters, each at 1 mol/L but for water, which is pure.", "Against eight measured equilibria, ωB97M-V's net reactions are 28 kJ/mol (109%) too favourable for the four in which HF replaces a borate's OH, and 6 (47%) off on average for the rest."], "members": [{"member": "SiF₃–NHSiH₃", "ωB97M-V": 9.4, "PBE0-D3(BJ)": 13.4, "r²SCAN-D4": 6.4, "LC-ωPBE-D3(BJ)": 15.4, "CCSD(T)": 7.6, "ωB97M-V in C-PCM": 3.9}, {"member": "SiF₃–N(SiH₃)₂", "ωB97M-V": 1.6, "PBE0-D3(BJ)": 5.4, "r²SCAN-D4": -1.6, "LC-ωPBE-D3(BJ)": 8.2, "CCSD(T)": -0.8, "ωB97M-V in C-PCM": -2.3}], "agreement": {"margin": 4.0, "all methods": {"on_each_member's_sign": {"agree": 0, "disagree": 0, "too_close_to_tell": 2}, "on_each_pair's_order": {"agree": 1, "disagree": 0}}, "PBE0-D3(BJ) against ωB97M-V": {"on_each_member's_sign": {"agree": 1, "disagree": 0, "too_close_to_tell": 1}, "on_each_pair's_order": {"agree": 1, "disagree": 0}, "mean_difference": 3.9, "mean_absolute_difference_as_percent_of_the_mean_size": 70.9, "mean_absolute_difference_in_changes_between_members_as_percent_of_their_mean_size": 2.6}, "r²SCAN-D4 against ωB97M-V": {"on_each_member's_sign": {"agree": 1, "disagree": 0, "too_close_to_tell": 1}, "on_each_pair's_order": {"agree": 1, "disagree": 0}, "mean_difference": -3.1, "mean_absolute_difference_as_percent_of_the_mean_size": 56.4, "mean_absolute_difference_in_changes_between_members_as_percent_of_their_mean_size": 2.6}, "LC-ωPBE-D3(BJ) against ωB97M-V": {"on_each_member's_sign": {"agree": 1, "disagree": 0, "too_close_to_tell": 1}, "on_each_pair's_order": {"agree": 1, "disagree": 0}, "mean_difference": 6.3, "mean_absolute_difference_as_percent_of_the_mean_size": 114.5, "mean_absolute_difference_in_changes_between_members_as_percent_of_their_mean_size": 7.7}, "CCSD(T) against ωB97M-V": {"on_each_member's_sign": {"agree": 1, "disagree": 0, "too_close_to_tell": 1}, "on_each_pair's_order": {"agree": 1, "disagree": 0}, "mean_difference": -2.1, "mean_absolute_difference_as_percent_of_the_mean_size": 38.2, "mean_absolute_difference_in_changes_between_members_as_percent_of_their_mean_size": 7.7}, "ωB97M-V in C-PCM against ωB97M-V": {"on_each_member's_sign": {"agree": 0, "disagree": 0, "too_close_to_tell": 2}, "on_each_pair's_order": {"agree": 1, "disagree": 0}, "mean_difference": -4.7, "mean_absolute_difference_as_percent_of_the_mean_size": 85.5, "mean_absolute_difference_in_changes_between_members_as_percent_of_their_mean_size": 20.5}}}]}